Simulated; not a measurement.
{"formula": "Hf2Si", "space_group": "P6_3/mmc", "property": "optical response and colour of a metal", "method": {"name": "r²SCAN", "program": "dft", "known_error": "In our tests on 21 metals, its reflectance near 633 nm missed the measured one by 4 percentage points in the median, but by 19 to 28 in copper, TiN and AuAl₂, and in an earlier test by 38 in VN."}, "notes": ["The spectrum is that of independent particles, without local fields or spin–orbit coupling. The free electrons' damping isn't calculated, but taken as 0.1 eV. The transitions between bands are smeared by 0.1 eV, and their lifetimes, which would smooth peaks and dips, are left out.", "A reflectance is a flat surface's at normal incidence, and the colour is that of its mirror reflection in daylight. They and ε are means over polarisations. The film is free-standing and has that mean ε, and the sunlight is AM1.5G. The sphere is far smaller than the wavelength, and a value for a range is a mean over photon energy.", "The lowest plasmon is taken as the first energy at which ε₁ rises through zero with an ε₂ under 2, or under 5 if that zero is sharp. The strongest peak of energy loss can lie far higher. Over 8 eV ε₁ often grazes zero, so the plasmon can be many eV wide, and another zero could have counted. Its energy hasn't been tested against measurement."], "caution": "The crystal's structure or ground state is in some doubt; see the notes after the results.", "structure": {"cell": {"a": 4.721, "c": 5.658}, "sites": [["Hf", "2a", 0, 0, 0], ["Hf", "2c", "1/3", "2/3", 0.25], ["Si", "2d", "1/3", "2/3", 0.75]], "relaxed_in": "r²SCAN", "starting_structure": "a guess, made by putting other elements into a known structure and scaling its cell"}, "values": {"unscreened_plasma_energy_of_free_electrons_eV": 2.63, "least_unscreened_plasma_energy_over_polarisations_eV": 2.15, "polarisation_of_plasmon_and_onset": "along c", "lowest_plasmon_eV": 18.01, "interband_onset_eV": null, "reflectance_percent": {"450 nm": 52, "550 nm": 53, "633 nm": 53, "650 nm": 54}, "permittivity_at_633_nm": {"ε1": 2.8, "ε2": 20}, "interband_ε2": {"0.5 eV": 81, "0.75 eV": 65, "1 eV": 50, "1.25 eV": 37, "1.5 eV": 29, "2 eV": 20, "3 eV": 18, "5 eV": 9.4}, "colour_CIELAB": {"L*": 78, "a*": 0, "b*": 1, "C*": 1}, "sunlight_absorbed_by_an_opaque_piece_percent": 40, "daylight_through_a_10_nm_film_percent": 21, "width_of_hyperbolic_range_eV": 0.0, "absorption_of_a_small_sphere_in_water_um2_per_um3": {"400 to 700 nm": 12, "700 to 1350 nm": 4.2}, "mean_interband_ε2_from_800_to_2500_nm": 51}, "ground_state": {"method": "r²SCAN", "program": "dft", "energy_above_hull_meV_per_atom": 299, "magnetic_order": "none"}, "notes_on_the_results": {"notes": ["The free electrons' plasma energy is 2.63 eV (2.1 across c and 3.4 along c). The plasmon is given for light polarised along c, where the crystal conducts best. That polarisation's ε₁ first rises through zero at 2.29 eV, but with an ε₂ of 15 that is too damped to count as a plasmon. The lowest zero that is sharp, or has little loss, is the plasmon at 18.01 eV.", "For light polarised along c, the ε₂ of the transitions between bands is already over 1 at 0.3 eV, the lowest energy that is looked at, so no onset is given. A clear window, in which it stays under 1 just above the plasmon, is looked for only where the plasmon lies under 5 eV.", "At 633 nm, by axis, ε is 5.6 + 23i across c and −2.8 + 15i along c.", "The absorption of a small sphere of it in water has no strong, clear peak between 0.5 and 5 eV, but rises to 60 μm² per μm³ by 5 eV. The sphere's plasmon needs ε₁ near −3.5 and a small ε₂.", "From 0.3 eV, the lowest energy that is looked at, to 1.51 eV, ε₁ is negative for one polarisation and positive for another, and that is the widest of several such stretches. But to count as hyperbolic it has to be larger in size than ε₂ in both, and no such range is 0.05 eV wide. Within that stretch it comes nearest at 0.67 eV, where ε is 22 + 62i across c and −36 + 102i along c.", "The remaining notes are on the crystal's structure and ground state.", "The crystal lies 299 meV per atom above another structure of this formula, one from the Materials Project in space group I4/mcm."]}, "run_times": {"this_property": ["r²SCAN single point with independent-particle optics (6 atoms, 648 k-points, 53 empty bands): 22 min on 4 vCPUs (AMD EPYC)."]}}